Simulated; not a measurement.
{"formula": "Zn2SnSiN4", "space_group": "Pmn2_1", "property": "point defect", "of": {"defect": "C on N's site", "site": ["N", "4b", 0.2246, 0.8224, 0.8881]}, "method": {"name": "HSE06 supercell at one k-point, with the atoms held where r²SCAN left them after a search in PBEsol, and corrected for its size", "program": "VASP 6.6.1, with our DFT code for the band gap and the permittivities, and pydefect 0.10.1 for the correction"}, "notes": ["VASP then ran HSE06 on four of the defect's structures and on the perfect cell, with the atoms held. Those are the states that were stable in r²SCAN or might become so, and the hybrid hasn't tested any other charge. The valence-band top is the perfect cell's highest level, moved by r²SCAN's step from its k-point to the true top, and the gap of 2.6 eV is HSE06's by our DFT code. These values leave out spin–orbit coupling, which hardly changes the ground state's gap.", "Each charge's spin was chosen at a k-point that splits degenerate levels, and in PBEsol unless another came close there, so a higher one may be the true one. Only the nearest neighbours are listed, so longer bonds may be left out.", "The remaining notes are on the crystal's structure and ground state.", "The gap in r²SCAN is typically 20 to 30% too narrow, by our tests."], "caution": "Some of these results are doubtful; see the notes after them.", "values": {"host_band_gap_eV": 2.55, "stable_charges": [0, -1], "further_charges_may_be_stable": true, "transition_levels": [{"charges": "0/-1", "above_valence_band_eV": 1.09, "below_conduction_band_eV": 1.47}]}, "structure": {"cell": {"a": 6.348, "b": 5.623, "c": 5.256}, "sites": [["Zn", "4b", 0.2486, 0.1654, 0], ["Sn", "2a", 0, 0.347, 0.5001], ["Si", "2a", 0, 0.6733, 0.0013], ["N", "2a", 0, 0.3771, 0.8934], ["N", "2a", 0, 0.6765, 0.3331], ["N", "4b", 0.2246, 0.8224, 0.8881]], "relaxed_in": "r²SCAN", "starting_structure": "a calculated one from the Alexandria database"}, "ground_state": {"method": "r²SCAN", "program": "our DFT code", "energy_above_hull_meV_per_atom": 21, "magnetic_order": "none"}, "notes_on_the_results": {"notes": ["Charges from +1 to −1 were calculated, in a supercell of 64 atoms whose images lie 10.0 Å apart. There, at one mean-value k-point, away from Γ, VASP relaxed eleven defect structures with PBEsol, and then, with r²SCAN, the best at each charge that the defect held. A relaxation stops, often at its first step in the second functional, once it is predicted to gain under 4 meV more in the first or 8 meV in the second, and that gain is counted. One that runs out of steps may have up to 50 meV left. The size correction (after Kumagai and Oba) uses a static permittivity of 9.6 to 11.1 by axis. Of three sites it is on the one that is lowest at a charge of −1, by 0.03 and 0.24 eV in PBEsol. Its other charges were started only there, and on another site its levels may differ.", "A carrier is widely spread in the hybrid. In so small a cell its exchange with itself and the size correction then make its level too deep, so that isn't settled.", "A charge of +1 isn't counted, since its last carriers are probably the band's own, which only so small a cell holds near the defect.", "As the Fermi level rises through the gap, the defect's charge seems to go from +1 to 0, then −1. (+1/0) isn't settled, and came out 0.01 eV above the valence-band top and 2.54 eV below the conduction-band bottom. (0/−1) lies 1.09 eV above the valence-band top and 1.47 eV below the conduction-band bottom.", "Counting from the valence-band top, the study from r²SCAN's energies, in the same gap, has (0/−1) at 1.26 eV.", "At a charge of −1, it has 1 Si at 1.79 Å, 2 Zn at 1.98 Å and 1 Sn at 2.07 Å, where N had 1 Si at 1.76 Å, 2 Zn at 2.02 to 2.05 Å and 1 Sn at 2.08 Å. At a charge of 0, with one unpaired electron and 46% of the atoms' spin on one C, it has 1 Si at 1.83 Å, 2 Zn at 2.03 to 2.08 Å and 1 Sn at 2.11 Å, where N had 1 Si at 1.76 Å, 2 Zn at 2.02 to 2.05 Å and 1 Sn at 2.08 Å. At a charge of +1, with two unpaired electrons and 33% of the atoms' spin on one C, it has 1 Si at 1.84 Å, 2 Zn at 2.03 to 2.09 Å and 1 Sn at 2.11 Å, where N had 1 Si at 1.76 Å, 2 Zn at 2.02 to 2.05 Å and 1 Sn at 2.08 Å.", "At a charge of +1, HSE06 leaves a force of 1.0 eV/Å, net of any in the perfect cell, on an atom, so that state might gain up to some tenths of an eV by relaxing. At a charge of +1 a carrier has a wide orbital, which in so small a cell gains up to 0.17 eV too much by exchange with itself, so it may be bound that much less.", "HSE06 often makes so wide a gap too narrow, by a few tenths of an eV or, in the widest, by over 2 eV, so levels may lie further from one edge or both than is given, and one just inside the true gap may be missed."], "on_the_method": {"known_error": "Only two deep acceptors' levels were checked, which were 0.06 and 0.13 eV deeper than measured."}}, "run_times": {"this_property": ["Our DFT code, r²SCAN single point (16 atoms, 48 k-points): 18 s on 4 vCPUs (Intel Xeon Platinum 8124M).", "Our DFT code, HSE06 single point (16 atoms, 54 k-points): 41 s on 16 vCPUs (AMD EPYC).", "Our DFT code, r²SCAN single point with band energies (16 atoms, 108 k-points, bands at 4 k-points): 18 s on 4 vCPUs (AMD EPYC).", "Our DFT code, r²SCAN DFPT Γ-point phonons, permittivity and Born charges with their ground state (16 atoms, 96 k-points, further k-points of its own for the field's response): 69 s on 16 vCPUs (AMD EPYC).", "pydefect, finite-size charge corrections, 17 runs: 2 to 3 s each on 4 vCPUs, summing to 39 s.", "Its runs, timed or not, include those on the perfect crystal, and the semilocal search for the defect's structures."]}}